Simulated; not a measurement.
{"formula": "Mn2S3", "space_group": "P-31c", "property": "electric field gradients and quadrupole couplings", "method": {"name": "r²SCAN", "program": "dft", "known_error": "In our tests on 74 crystals, none a known magnet or with a U, 83 quadrupole couplings lay typically 10% from the measured ones, but small ones can be far off, and in four salts with nearly degenerate d orbitals Fe's Mössbauer splittings were mostly 1.6 to 3 times too large."}, "notes": ["The gradients are for atoms at rest. Vzz is the tensor's principal value of largest size. A coupling is the size of eQVzz/h, for the isotope's tabulated quadrupole moment Q (Stone, IAEA, INDC(NDS)-0833, 2021). A site's number counts its element's sites in the structure's order.", "The remaining notes are on the crystal's structure and ground state.", "Without a U, r²SCAN can turn an insulating sulfide or selenide with moments into a metal, as r²SCAN did GaV₄S₈ in our tests, though most such metals had no gap in HSE06 either.", "r²SCAN can give a metal moments that are too large, or that the real one lacks, and can choose the wrong order.", "r²SCAN's large moments on Mn made several metals' volumes over 5% too large in our tests."], "caution": "Some of these results are doubtful; see the notes after them.", "structure": {"cell": {"a": 6.011, "c": 11.734}, "sites": [["Mn", "2b", 0, 0, 0], ["Mn", "2c", "1/3", "2/3", 0.25], ["Mn", "4f", "1/3", "2/3", 0.5065], ["S", "12i", 0.0105, 0.3474, 0.1144]], "relaxed_in": "r²SCAN", "starting_structure": "a guess, made by putting other elements into another crystal's structure, and relaxing or resizing it with learned potentials"}, "values": {"sites": {"Mn1": {"Vzz_1e21_V_per_m2": -1.15, "asymmetry": 0.82, "Vzz_axis": "towards a neighbouring S", "isotope": "55Mn", "quadrupole_coupling_size_MHz": 9.16, "highest_NQR_line_MHz": 2.49}, "Mn2": {"Vzz_1e21_V_per_m2": -1.63, "asymmetry": 0.85, "Vzz_axis": "at 56° to its shortest bond (to S)", "isotope": "55Mn", "quadrupole_coupling_size_MHz": 13.0, "highest_NQR_line_MHz": 3.52}, "Mn3": {"Vzz_1e21_V_per_m2": -0.49, "asymmetry": 0.56, "Vzz_axis": "at 76° to its shortest bond (to S)", "isotope": "55Mn", "quadrupole_coupling_size_MHz": 3.9, "highest_NQR_line_MHz": 1.11}, "S": {"Vzz_1e21_V_per_m2": -4.01, "asymmetry": 0.79, "isotope": "33S", "quadrupole_coupling_size_MHz": 6.73, "highest_NQR_line_MHz": 3.7}}}, "ground_state": {"method": "r²SCAN", "program": "dft", "energy_above_hull_meV_per_atom": 41, "magnetic_order": "antiferromagnetic"}, "notes_on_the_results": {"notes": ["At Mn3, a coarser mesh of k-points changes the gradient by 7%.", "By Löwdin's projections, Mn1's d orbitals hold 5.35 electrons, and dxy + dx²−y² − (dxz + dyz)/2 − dz² is −0.08, with z along the axis of Vzz; Mn2's d orbitals hold 5.36 electrons, and dxy + dx²−y² − (dxz + dyz)/2 − dz² is −0.05, with z along the axis of Vzz; Mn3's d orbitals hold 5.40 electrons, and dxy + dx²−y² − (dxz + dyz)/2 − dz² is −0.02, with z along the axis of Vzz. These counts move charge from anions to cations, so they compare only between sites with like neighbours, and to about 0.03 electron. A positive imbalance makes Vzz more positive, but uneven p orbitals, which aren't counted, often outweigh it.", "At S, a coarser mesh of k-points may change the gradient by up to a quarter, or by 0.04 × 10²¹ V/m² where it is small.", "The gradients are those of the magnetic state, whose order, uneven filling of the orbitals or slight distortion can give a site a gradient or an asymmetry that the structure's symmetry forbids. Where it makes a site's atoms differ, the largest is given. Vzz runs from −4.01 to +2.92 at S. An NQR line leaves out the hyperfine field of that order, which would split it.", "Where the asymmetry is near 1, Vzz's sign and axis say little.", "The remaining notes are on the crystal's structure and ground state.", "In its magnetic order, a distortion strains the crystal by up to 0.8% and shifts atoms by up to 0.05 Å, which is averaged out in the structure that is given."]}, "run_times": {"this_property": ["r²SCAN single point with electric field gradients, 2 runs (40 atoms, spin-polarised): 91 s (72 k-points) and 2.4 min (144 k-points) on 16 vCPUs (AMD EPYC).", "r²SCAN single point (40 atoms, 160 k-points, spin-polarised): 3.3 min on 16 vCPUs (AMD EPYC).", "Together these used 1.9 vCPU-hours."]}}